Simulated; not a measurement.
{"formula": "Rb2LaBiTe4", "space_group": "P2/m", "property": "orbital make-up of the electronic states", "method": {"name": "r²SCAN+rVV10, with Löwdin's projections of the states", "program": "our DFT code", "known_error": "In our tests on 61 crystals, our DFT code and VASP agreed within 0.05 eV on a centre and 1 point on a share nine times in ten, but another choice of orbitals often changes a share by 10 to 60% of itself, and typically moves a centre by 0.1 eV, or by 0.3 for an early metal's d and 0.7 for a metal's p."}, "notes": ["Our DFT code projects the states on free atoms' orbitals, made orthogonal by Löwdin's method, and our own script averages over energy, so counts and shares are approximate.", "A shell's centre is the mean energy of the middle 80% of its filled states, over all its element's atoms, and its marks are the means around their 10% and 90% points. Its count includes its share of the bonds, so a formally empty shell has one too.", "Energies are from the valence-band top, and states are counted down to −12 eV, or −17 for Rb 4p, La 5d, Bi 6s, Bi 6p, Te 5s and Te 5p. A shell may have gaps between its marks, so its centre is a mean and needn't be a level. Weight in a distant band can pull a mark far out, and the centre too.", "The shares of the highest filled and the lowest empty state are means over any states that are degenerate with them. Those within 0.3 eV can differ, since a flatter band nearby can outweigh that state.", "The rest of the states lies in shells that aren't named, such as most elements' outer s, or in no orbital, as between the atoms. Most metals' empty p shells aren't projected on, so their neighbours' counts and shares take in part of that weight.", "The d shell of La is wide enough to take in part of the neighbours' states, so its weight in the filled states can be too high.", "The f shell of La is empty in the free atom, so its count is mixed in from other states, and its weight in the filled states depends much on the projection.", "r²SCAN puts the empty f levels of La too low, so their share of the lowest empty states can be too high.", "These states are calculated without spin–orbit coupling, which would split Bi 6p, Rb 4p and Te 5p.", "The remaining notes are on the crystal's structure and ground state.", "Without spin–orbit coupling, the gap in r²SCAN+rVV10 of a compound of Pb, Bi or Po can be far wider than the real one, as it is in PbTe and Bi₂Te₃.", "With spin–orbit coupling a gap in r²SCAN+rVV10 is usually too narrow, so it needn't be nearer the real one than the gap without."], "values": {"filled_shells": {"Rb 4p": {"electrons_per_atom": 6.0, "centre_eV": -10.78, "lower_mark_eV": -11.0, "upper_mark_eV": -10.3}, "La 5d": {"electrons_per_atom": 1.8, "centre_eV": null, "lower_mark_eV": null, "upper_mark_eV": -0.7}, "La 4f": {"electrons_per_atom": 0.2, "centre_eV": -0.55, "lower_mark_eV": -2.8, "upper_mark_eV": -0.2}, "Bi 6s": {"electrons_per_atom": 2.0, "centre_eV": -10.21, "lower_mark_eV": -11.7, "upper_mark_eV": -4.3}, "Bi 6p": {"electrons_per_atom": 2.4, "centre_eV": null, "lower_mark_eV": null, "upper_mark_eV": -1.7}, "Te 5s": {"electrons_per_atom": 1.8, "centre_eV": -9.64, "lower_mark_eV": -11.0, "upper_mark_eV": -8.5}, "Te 5p": {"electrons_per_atom": 4.8, "centre_eV": -1.14, "lower_mark_eV": -2.7, "upper_mark_eV": -0.3}}, "shares_within_0.3_eV_of_the_valence_band_top_percent": {"Te 5p": 88, "Bi 6s": 4, "La 4f": 3, "La 5d": 2, "Bi 6p": 1, "the rest": 2}, "shares_within_0.3_eV_of_the_conduction_band_bottom_percent": {"Bi 6p": 53, "Te 5p": 20, "Te 5s": 9, "La 4f": 3, "La 5d": 3, "the rest": 12}, "shares_of_the_highest_filled_state_percent": {"Te 5p": 92, "La 4f": 6, "Bi 6p": 1, "the rest": 2}, "shares_of_the_lowest_empty_state_percent": {"Bi 6p": 55, "Te 5p": 16, "Te 5s": 10, "La 4f": 4, "the rest": 15}}, "structure": {"cell": {"a": 8.052, "b": 4.64, "c": 8.858, "beta": 107.61}, "sites": [["Rb", "1a", 0, 0, 0], ["Rb", "1e", 0.5, 0.5, 0], ["La", "1f", 0, 0.5, 0.5], ["Bi", "1g", 0.5, 0, 0.5], ["Te", "2m", 0.242, 0, 0.7092], ["Te", "2n", 0.2703, 0.5, 0.2935]], "relaxed_in": "r²SCAN+rVV10", "starting_structure": "a calculated one from the Alexandria database"}, "ground_state": {"method": "r²SCAN+rVV10", "program": "our DFT code", "energy_above_hull_meV_per_atom": 11, "magnetic_order": "none"}, "notes_on_the_results": {"notes": ["Part of La 5d lies far down, among the s bands, which pull its lower mark down to −8.5 eV, and can pull its centre too, which comes out at −1.96 eV, so neither is given as a value.", "Part of Bi 6p lies far down, among the s bands, which pull its lower mark down to −7.9 eV, and can pull its centre too, which comes out at −2.93 eV, so neither is given as a value.", "The highest energy at which Rb 4p holds most of the states is −10.53 eV, and the next band begins 0.55 eV above that."]}, "run_times": {"this_property": ["Our DFT code, r²SCAN+rVV10 single point with density of states (8 atoms, 72 k-points, 672-point k-mesh for the density of states): 18 s on 16 vCPUs (AMD EPYC)."]}}